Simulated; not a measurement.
{"formula": "KPuP2S7", "space_group": "P2_1/c", "property": "effective masses", "method": {"name": "r²SCAN without spin–orbit coupling or phonons, as the bare bands' conductivity masses, averaged over each edge's carriers at 300 K", "program": "The DFT code and BoltzTraP2 26.3.1"}, "notes": ["A carrier's mass is the harmonic mean over directions.", "The distance to the next band is the least at one k-point, among the states within 0.1 eV of the edge.", "A density-of-states mass is that of one band with both spins which would hold as many carriers.", "The moments are held in their order, which a real crystal may have lost at 300 K. Another order, even of nearly the same energy, can halve or double a heavy mass.", "Values are capped at 50 mₑ. A heavier mass is only rough, and the interpolation's noise can make it far too light.", "In reality an actinide's 5f bands are much changed by spin–orbit coupling and by correlation, which are left out, so the figures for any edge that is made of them are only a rough guide.", "Coordinates of k are in the reciprocal axes of the conventional cell.", "The remaining notes are on the crystal's structure and ground state.", "A partly filled 5f shell has several states in r²SCAN, and a calculation can end in one that is up to 0.1 eV per atom above the lowest, with another gap and another ranking of the magnetic orders.", "r²SCAN puts the filled 5f levels of plutonium too high and the empty ones too low, so the real gap may be much wider than r²SCAN's.", "With spin–orbit coupling a gap in r²SCAN is usually too narrow, so it needn't be nearer the real one than the gap without.", "r²SCAN can choose the wrong magnetic order, or give one to a crystal that really has none."], "caution": "Some of these results are doubtful; see the notes after them.", "values": {"electron_mass_mₑ": "over 50", "electron_masses_by_direction_mₑ": {"at 3° from the normal to the ab plane": 37, "along b": "over 50", "at 3° from a": "over 50"}, "electron_density_of_states_mass_mₑ": 12, "effective_density_of_conduction_states_at_300_K_per_cm3": 1e+21, "conduction_bottom_at": "near k = (0.39, 0, −0.39)", "distance_to_the_next_conduction_band_of_its_spin_eV": 0.0, "distance_to_the_conduction_bottom_of_the_other_spin_eV": 1.1, "hole_mass_mₑ": 45, "hole_masses_by_direction_mₑ": {"along c": 26, "along b": "over 50", "along a": "over 50"}, "hole_density_of_states_mass_mₑ": 9.2, "effective_density_of_valence_states_at_300_K_per_cm3": 7e+20, "valence_top_at": "zone-boundary point k = (0.5, 0, 0)", "distance_to_the_next_valence_band_of_its_spin_eV": 0.0, "distance_to_the_valence_top_of_the_other_spin_eV": 1.05}, "structure": {"cell": {"a": 9.789, "b": 12.351, "c": 9.064, "beta": 90.4}, "sites": [["K", "4e", 0.1003, 0.1938, 0.1317], ["Pu", "4e", 0.3591, 0.6408, 0.6099], ["P", "4e", 0.2269, 0.6014, 0.9784], ["P", "4e", 0.3117, 0.0385, 0.804], ["S", "4e", 0.132, 0.7084, 0.1105], ["S", "4e", 0.1344, 0.5554, 0.7901], ["S", "4e", 0.1642, 0.5222, 0.4337], ["S", "4e", 0.2483, 0.0537, 0.5802], ["S", "4e", 0.3497, 0.1957, 0.8526], ["S", "4e", 0.4114, 0.6664, 0.929], ["S", "4e", 0.4796, 0.5571, 0.3227]], "relaxed_in": "r²SCAN", "starting_structure": "a measured one from the Crystallography Open Database"}, "ground_state": {"method": "r²SCAN", "program": "dft", "energy_above_hull_meV_per_atom": 0, "magnetic_order": "ferromagnetic", "kind_of_order_is_decided_in_this_method": false}, "notes_on_the_results": {"notes": ["Electrons, whose edge lies at a point near k = (0.39, 0, −0.39): 36.6 mₑ at 3° from the normal to the ab plane, 64 along b and 160 at 3° from a, with a harmonic mean of 61. Their density-of-states mass, that of one band with both spins which would hold as many carriers as all their valleys do, is 11.7 mₑ. At the edge's own wavevector, the next band of its spin lies 0.01 eV higher. Among the states within 0.1 eV of the edge, that vertical distance falls to zero. The other spin's edge lies about 1.10 eV higher.", "Holes, whose edge lies at the zone-boundary point k = (0.5, 0, 0): 25.6 mₑ along c, 53 along b and 120 along a, with a harmonic mean of 45.2. Their density-of-states mass, that of one band with both spins which would hold as many carriers as all their valleys do, is 9.20 mₑ. At the edge's own wavevector, the next band of its spin lies 0.05 eV lower. Among the states within 0.1 eV of the edge, that vertical distance falls to zero. The other spin's edge lies about 1.05 eV lower.", "HSE06 puts the conduction bottom near k = (0.44, 0, −0.22), so the electrons' masses may differ from these.", "HSE06 puts the valence top at zone-boundary point k = (0.5, 0.5, 0), so the holes' masses may differ from these.", "The gap of these bands, 0.91 eV, is well under HSE06's, 3.15, so their edges may be other states than the real ones, or have other shapes.", "The interpolation failed our checks on a uniform k-mesh of 60 points, so these masses are from one of 144, with any finer points near the band edges.", "A check of the slopes at some points suggests that the interpolation makes the electrons about 10% too heavy.", "The remaining notes are on the crystal's structure and ground state.", "The ground state's moments on plutonium are the spins alone, without the orbital moments that spin–orbit coupling brings. The real moments on plutonium, and their order, may be quite different, or they may vanish.", "The magnetic order is undecided, since the lowest states are too close to rank with confidence.", "The ground state's band edges weren't searched for again with spin–orbit coupling, so its gap with that may be too wide."], "on_the_method": {"known_error": "We have no test on magnets or on bands as narrow as its electrons' and holes', whose masses depend strongly on the functional, and whose real carriers often hop as small polarons."}}, "run_times": {"this_property": ["r²SCAN single point with band energies, 15 runs (44 atoms, 32 k-points, spin-polarised): from 2.8 min (bands at 1 k-point) to 11 min (bands at 256 k-points) on 16 vCPUs (AMD EPYC), summing to 1.8 h.", "BoltzTraP2, band interpolation and Boltzmann transport, 2 runs (44 atoms, 18 bands): 3 s (43 irreducible k-points) and 5 s (276 irreducible k-points) on 4 vCPUs (AMD EPYC).", "Together these used 28 vCPU-hours."]}}